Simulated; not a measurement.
{"material": "amorphous Ti₀.₉Ta₀.₁O₂.₀₅ on 4H-SiC", "family": "amorphous insulators on GaN and silicon carbide", "design": {"channel": "4H-SiC", "host": "Ti", "guest": "Ta", "share": 0.1, "nitrogen": 0}, "what": "one periodic stack of amorphous Ti₀.₉Ta₀.₁O₂.₀₅ and 4H-SiC(0001), with two interfaces", "formula": "Ta4Ti31C120H24O84Si120", "method": "Quenched from the melt with the learned potential PET-MAD, and partly relaxed in r²SCAN with the channel's inner planes held. The barriers use this stack's line-up, HSE06 edges for the channel, and dielectric-dependent PBE0 edges for the vibrating glass. The channel is two mirrored halves, whose backs are capped with hydrogen and face each other across a gap.", "check_against_measurements": {"summary": "Barriers for holes were compared with 18 photoemission values from three groups, mostly of simple oxides on GaN. A change of insulator within one group's values was 0.63 eV off, against 1.03 eV for predicting no change, but among the metal oxides alone it was hardly better than predicting no change. Barriers for electrons failed the same check (1.6 eV off, no better than no change), and oxynitrides, the interface's own dipole and the other properties are unchecked.", "properties": {"barrier for holes": {"bar": "missed, with an error in a change of 0.63 eV, where 0.5 was allowed and predicting no change gives 1.03", "least_change_taken_as_resolved": "0.65 eV"}}, "failed": {"barrier for electrons": "an error in a change of 1.63 eV, against a bar of 0.50 and 1.60 for predicting no change"}}, "known_limit": "Against 12 measured cases on GaN and SiC, ten of this method's conduction edges were within about 0.8 eV, as often high as low. MgO's was about 3 eV too low, and that of an oxide of Al and Ti 1.5 eV too high. So a change in the barrier for electrons between insulators was no better than predicting none.", "caveats": ["By our own rule, a cell is partly crystallised if its cations' strongest Bragg peak is over half a perfect crystal's. Glassy ones have 0.15 to 0.4 of it, and some lie between.", "The hybrid's gaps of these glasses can miss those of real films by about 2 eV either way. Silica's is 9.9 eV against a measured 8.9 (Afanas'ev and Stesmans, 2000), and MgO's barriers on GaN are 2.3 eV for holes and 0.1 for electrons, against a measured 1.2 and 2.8 (Supardan and colleagues, 2019)."], "quench_ps": 13.8, "partly_crystallised": false, "strongest_bragg_peak_of_the_cations": 0.316, "barriers_ev": {"electrons": -0.112, "holes": 1.63}, "r2scan_gap_at_one_k_point_ev": 2.027, "largest_force_left_ev_angstrom": 0.088, "structure_from_learned_potential": {"lattice_angstrom": [[9.228, 5.328, 0.0], [-9.228, 5.328, 0.0], [0.0, 0.0, 48.012]], "sites_fractional": [["Si", 0.9999, 0.5001, 0.5714], ["Si", 0.1689, 0.8429, 0.5714], ["Si", 0.0015, 0.0058, 0.5685], ["Si", 0.1654, 0.3411, 0.5695], ["Si", 0.3375, 0.6739, 0.5724], ["Si", 0.3347, 0.1721, 0.5692], ["Si", 0.4933, 0.4985, 0.5713], ["Si", 0.6681, 0.837, 0.5717], ["Si", 0.4993, 0.0045, 0.5711], ["Si", 0.6675, 0.3331, 0.5718], ["Si", 0.8348, 0.6729, 0.5719], ["Si", 0.8305, 0.1679, 0.5704], ["C", 0.168, 0.6718, 0.5595], ["C", 0.3348, 0.0049, 0.5571], ["C", 0.1683, 0.1732, 0.5571], ["C", 0.333, 0.5065, 0.5573], ["C", 0.5027, 0.8388, 0.5585], ["C", 0.5026, 0.3371, 0.5577], ["C", 0.6644, 0.6673, 0.5591], ["C", 0.8323, 0.0019, 0.5572], ["C", 0.6652, 0.1679, 0.5572], ["C", 0.8336, 0.5041, 0.5593], ["C", 0.0007, 0.8367, 0.5574], ["C", 0.9972, 0.3343, 0.5569], ["Si", 0.167, 0.6675, 0.5192], ["Si", 0.3338, 0.0007, 0.5182], ["Si", 0.167, 0.1679, 0.5179], ["Si", 0.3334, 0.5017, 0.5184], ["Si", 0.5007, 0.8343, 0.5188], ["Si", 0.5009, 0.3341, 0.5185], ["Si", 0.6661, 0.6666, 0.519], ["Si", 0.8325, 0.0, 0.5182], ["Si", 0.6661, 0.1667, 0.5183], ["Si", 0.8332, 0.5007, 0.5191], ["Si", 0.0, 0.8333, 0.5183], ["Si", 0.9992, 0.3334, 0.5181], ["C", 0.1667, 0.5, 0.5053], ["C", 0.3333, 0.8333, 0.5053], ["C", 0.1667, 1.0, 0.5053], ["C", 0.3333, 0.3333, 0.5053], ["C", 0.5, 0.6667, 0.5053], ["C", 0.5, 0.1667, 0.5053], ["C", 0.6667, 0.5, 0.5053], ["C", 0.8333, 0.8333, 0.5053], ["C", 0.6667, 1.0, 0.5053], ["C", 0.8333, 0.3333, 0.5053], ["C", 0.0, 0.6667, 0.5053], ["C", 0.0, 0.1667, 0.5053], ["Si", 0.1667, 0.5, 0.4659], ["Si", 0.3333, 0.8333, 0.4659], ["Si", 0.1667, 1.0, 0.4659], ["Si", 0.3333, 0.3333, 0.4659], ["Si", 0.5, 0.6667, 0.4659], ["Si", 0.5, 0.1667, 0.4659], ["Si", 0.6667, 0.5, 0.4659], ["Si", 0.8333, 0.8333, 0.4659], ["Si", 0.6667, 1.0, 0.4659], ["Si", 0.8333, 0.3333, 0.4659], ["Si", 0.0, 0.6667, 0.4659], ["Si", 0.0, 0.1667, 0.4659], ["C", 0.1667, 0.6667, 0.4528], ["C", 0.3333, 0.0, 0.4528], ["C", 0.1667, 0.1667, 0.4528], ["C", 0.3333, 0.5, 0.4528], ["C", 0.5, 0.8333, 0.4528], ["C", 0.5, 0.3333, 0.4528], ["C", 0.6667, 0.6667, 0.4528], ["C", 0.8333, 0.0, 0.4528], ["C", 0.6667, 0.1667, 0.4528], ["C", 0.8333, 0.5, 0.4528], ["C", 0.0, 0.8333, 0.4528], ["C", 0.0, 0.3333, 0.4528], ["Si", 0.1667, 0.6667, 0.4134], ["Si", 0.3333, 0.0, 0.4134], ["Si", 0.1667, 0.1667, 0.4134], ["Si", 0.3333, 0.5, 0.4134], ["Si", 0.5, 0.8333, 0.4134], ["Si", 0.5, 0.3333, 0.4134], ["Si", 0.6667, 0.6667, 0.4134], ["Si", 0.8333, 0.0, 0.4134], ["Si", 0.6667, 0.1667, 0.4134], ["Si", 0.8333, 0.5, 0.4134], ["Si", 0.0, 0.8333, 0.4134], ["Si", 0.0, 0.3333, 0.4134], ["C", 1.0, 0.5, 0.4005], ["C", 0.1667, 0.8333, 0.4005], ["C", 0.0, 0.0, 0.4005], ["C", 0.1667, 0.3333, 0.4005], ["C", 0.3333, 0.6667, 0.4005], ["C", 0.3333, 0.1667, 0.4005], ["C", 0.5, 0.5, 0.4005], ["C", 0.6667, 0.8333, 0.4005], ["C", 0.5, 1.0, 0.4005], ["C", 0.6667, 0.3333, 0.4005], ["C", 0.8333, 0.6667, 0.4005], ["C", 0.8333, 0.1667, 0.4005], ["Si", 1.0, 0.5, 0.361], ["Si", 0.1667, 0.8333, 0.361], ["Si", 0.0, 0.0, 0.361], ["Si", 0.1667, 0.3333, 0.361], ["Si", 0.3333, 0.6667, 0.361], ["Si", 0.3333, 0.1667, 0.361], ["Si", 0.5, 0.5, 0.361], ["Si", 0.6667, 0.8333, 0.361], ["Si", 0.5, 1.0, 0.361], ["Si", 0.6667, 0.3333, 0.361], ["Si", 0.8333, 0.6667, 0.361], ["Si", 0.8333, 0.1667, 0.361], ["C", 0.1667, 0.6667, 0.3479], ["C", 0.3333, 0.0, 0.3479], ["C", 0.1667, 0.1667, 0.3479], ["C", 0.3333, 0.5, 0.3479], ["C", 0.5, 0.8333, 0.3479], ["C", 0.5, 0.3333, 0.3479], ["C", 0.6667, 0.6667, 0.3479], ["C", 0.8333, 0.0, 0.3479], ["C", 0.6667, 0.1667, 0.3479], ["C", 0.8333, 0.5, 0.3479], ["C", 0.0, 0.8333, 0.3479], ["C", 0.0, 0.3333, 0.3479], ["H", 0.1667, 0.6667, 0.3256], ["H", 0.3333, 0.0, 0.3256], ["H", 0.1667, 0.1667, 0.3256], ["H", 0.3333, 0.5, 0.3256], ["H", 0.5, 0.8333, 0.3256], ["H", 0.5, 0.3333, 0.3256], ["H", 0.6667, 0.6667, 0.3256], ["H", 0.8333, 0.0, 0.3256], ["H", 0.6667, 0.1667, 0.3256], ["H", 0.8333, 0.5, 0.3256], ["H", 0.0, 0.8333, 0.3256], ["H", 0.0, 0.3333, 0.3256], ["Si", 0.0001, 0.5037, 0.9997], ["Si", 0.1689, 0.8349, 0.0], ["Si", 0.9997, 0.0033, 0.0003], ["Si", 0.167, 0.3357, 0.0006], ["Si", 0.3316, 0.6681, 0.0005], ["Si", 0.3315, 0.1655, 1.0], ["Si", 0.5012, 0.5023, 0.0008], ["Si", 0.6659, 0.8325, 0.0006], ["Si", 0.4979, 0.0022, 0.9995], ["Si", 0.6688, 0.337, 0.9993], ["Si", 0.8301, 0.6678, 0.9998], ["Si", 0.8334, 0.1683, 0.0], ["C", 0.1655, 0.6676, 0.0135], ["C", 0.3326, 0.0007, 0.0137], ["C", 0.1671, 0.1688, 0.0134], ["C", 0.3336, 0.5018, 0.0129], ["C", 0.4994, 0.8354, 0.0124], ["C", 0.4997, 0.3334, 0.0124], ["C", 0.6664, 0.6676, 0.0143], ["C", 0.8319, 0.0008, 0.0132], ["C", 0.6663, 0.1682, 0.0122], ["C", 0.8343, 0.503, 0.0129], ["C", 0.0001, 0.8349, 0.0119], ["C", 0.9997, 0.3366, 0.013], ["Si", 0.1662, 0.6667, 0.0526], ["Si", 0.3332, 0.0, 0.0526], ["Si", 0.1668, 0.1669, 0.0525], ["Si", 0.3333, 0.5003, 0.0525], ["Si", 0.4998, 0.8339, 0.0522], ["Si", 0.5, 0.3332, 0.0521], ["Si", 0.6669, 0.6668, 0.0529], ["Si", 0.8331, 0.0001, 0.0525], ["Si", 0.6665, 0.1669, 0.052], ["Si", 0.8336, 0.5005, 0.0523], ["Si", 0.0, 0.8336, 0.052], ["Si", 0.9998, 0.3341, 0.0524], ["C", 0.1667, 0.5, 0.0654], ["C", 0.3333, 0.8333, 0.0654], ["C", 0.1667, 1.0, 0.0654], ["C", 0.3333, 0.3333, 0.0654], ["C", 0.5, 0.6667, 0.0654], ["C", 0.5, 0.1667, 0.0654], ["C", 0.6667, 0.5, 0.0654], ["C", 0.8333, 0.8333, 0.0654], ["C", 0.6667, 1.0, 0.0654], ["C", 0.8333, 0.3333, 0.0654], ["C", 0.0, 0.6667, 0.0654], ["C", 0.0, 0.1667, 0.0654], ["Si", 0.1667, 0.5, 0.1049], ["Si", 0.3333, 0.8333, 0.1049], ["Si", 0.1667, 1.0, 0.1049], ["Si", 0.3333, 0.3333, 0.1049], ["Si", 0.5, 0.6667, 0.1049], ["Si", 0.5, 0.1667, 0.1049], ["Si", 0.6667, 0.5, 0.1049], ["Si", 0.8333, 0.8333, 0.1049], ["Si", 0.6667, 1.0, 0.1049], ["Si", 0.8333, 0.3333, 0.1049], ["Si", 0.0, 0.6667, 0.1049], ["Si", 0.0, 0.1667, 0.1049], ["C", 0.1667, 0.6667, 0.118], ["C", 0.3333, 0.0, 0.118], ["C", 0.1667, 0.1667, 0.118], ["C", 0.3333, 0.5, 0.118], ["C", 0.5, 0.8333, 0.118], ["C", 0.5, 0.3333, 0.118], ["C", 0.6667, 0.6667, 0.118], ["C", 0.8333, 0.0, 0.118], ["C", 0.6667, 0.1667, 0.118], ["C", 0.8333, 0.5, 0.118], ["C", 0.0, 0.8333, 0.118], ["C", 0.0, 0.3333, 0.118], ["Si", 0.1667, 0.6667, 0.1573], ["Si", 0.3333, 0.0, 0.1573], ["Si", 0.1667, 0.1667, 0.1573], ["Si", 0.3333, 0.5, 0.1573], ["Si", 0.5, 0.8333, 0.1573], ["Si", 0.5, 0.3333, 0.1573], ["Si", 0.6667, 0.6667, 0.1573], ["Si", 0.8333, 0.0, 0.1573], ["Si", 0.6667, 0.1667, 0.1573], ["Si", 0.8333, 0.5, 0.1573], ["Si", 0.0, 0.8333, 0.1573], ["Si", 0.0, 0.3333, 0.1573], ["C", 1.0, 0.5, 0.1703], ["C", 0.1667, 0.8333, 0.1703], ["C", 0.0, 0.0, 0.1703], ["C", 0.1667, 0.3333, 0.1703], ["C", 0.3333, 0.6667, 0.1703], ["C", 0.3333, 0.1667, 0.1703], ["C", 0.5, 0.5, 0.1703], ["C", 0.6667, 0.8333, 0.1703], ["C", 0.5, 1.0, 0.1703], ["C", 0.6667, 0.3333, 0.1703], ["C", 0.8333, 0.6667, 0.1703], ["C", 0.8333, 0.1667, 0.1703], ["Si", 1.0, 0.5, 0.2098], ["Si", 0.1667, 0.8333, 0.2098], ["Si", 0.0, 0.0, 0.2098], ["Si", 0.1667, 0.3333, 0.2098], ["Si", 0.3333, 0.6667, 0.2098], ["Si", 0.3333, 0.1667, 0.2098], ["Si", 0.5, 0.5, 0.2098], ["Si", 0.6667, 0.8333, 0.2098], ["Si", 0.5, 1.0, 0.2098], ["Si", 0.6667, 0.3333, 0.2098], ["Si", 0.8333, 0.6667, 0.2098], ["Si", 0.8333, 0.1667, 0.2098], ["C", 0.1667, 0.6667, 0.2229], ["C", 0.3333, 0.0, 0.2229], ["C", 0.1667, 0.1667, 0.2229], ["C", 0.3333, 0.5, 0.2229], ["C", 0.5, 0.8333, 0.2229], ["C", 0.5, 0.3333, 0.2229], ["C", 0.6667, 0.6667, 0.2229], ["C", 0.8333, 0.0, 0.2229], ["C", 0.6667, 0.1667, 0.2229], ["C", 0.8333, 0.5, 0.2229], ["C", 0.0, 0.8333, 0.2229], ["C", 0.0, 0.3333, 0.2229], ["H", 0.1667, 0.6667, 0.2452], ["H", 0.3333, 0.0, 0.2452], ["H", 0.1667, 0.1667, 0.2452], ["H", 0.3333, 0.5, 0.2452], ["H", 0.5, 0.8333, 0.2452], ["H", 0.5, 0.3333, 0.2452], ["H", 0.6667, 0.6667, 0.2452], ["H", 0.8333, 0.0, 0.2452], ["H", 0.6667, 0.1667, 0.2452], ["H", 0.8333, 0.5, 0.2452], ["H", 0.0, 0.8333, 0.2452], ["H", 0.0, 0.3333, 0.2452], ["O", 0.1659, 0.3513, 0.6034], ["O", 0.4346, 0.2165, 0.7511], ["O", 0.1986, 0.9379, 0.7516], ["Ti", 0.1194, 0.3169, 0.7209], ["O", 0.3767, 0.6593, 0.7427], ["Ti", 0.4017, 0.629, 0.8877], ["O", 0.8115, 0.6599, 0.9657], ["O", 0.0163, 0.1714, 0.9112], ["Ti", 0.6483, 0.663, 0.9463], ["O", 0.4187, 0.6948, 0.6653], ["O", 0.2667, 0.8412, 0.9178], ["O", 0.6873, 0.3527, 0.9657], ["Ti", 0.0937, 0.934, 0.8296], ["O", 0.7136, 0.5555, 0.9167], ["Ti", 0.3232, 0.0209, 0.6293], ["O", 0.7601, 0.8808, 0.6978], ["Ti", 0.6201, 0.9302, 0.8564], ["O", 0.7841, 0.8453, 0.9136], ["Ti", 0.3473, 0.0182, 0.9443], ["O", 0.506, 0.164, 0.6494], ["Ti", 0.6666, 0.9823, 0.6904], ["O", 0.82, 0.6732, 0.7178], ["O", 0.4334, 0.8133, 0.8795], ["O", 0.6694, 0.3123, 0.6054], ["O", 0.6606, 0.1482, 0.7591], ["O", 0.313, 0.6639, 0.9666], ["O", 0.0674, 0.9749, 0.7055], ["Ti", 0.6748, 0.5079, 0.7295], ["O", 0.2397, 0.4773, 0.7037], ["O", 0.85, 0.1728, 0.9659], ["O", 0.0843, 0.9557, 0.9134], ["O", 0.8412, 0.2882, 0.6499], ["O", 0.9881, 0.1861, 0.6964], ["O", 0.5021, 0.8737, 0.7071], ["Ti", 0.6518, 0.9923, 0.7829], ["Ti", 0.5881, 0.2045, 0.7271], ["Ti", 0.7107, 0.6942, 0.8901], ["O", 0.9303, 0.9481, 0.657], ["O", 0.5125, 0.5165, 0.9668], ["O", 0.8457, 0.7035, 0.606], ["Ti", 0.2761, 0.8895, 0.7808], ["O", 0.0003, 0.0229, 0.9663], ["Ti", 0.047, 0.1675, 0.7857], ["O", 0.1325, 0.2762, 0.6493], ["O", 0.4053, 0.5997, 0.8013], ["O", 0.2567, 0.2351, 0.6999], ["Ti", 0.8499, 0.3158, 0.7646], ["Ti", 0.125, 0.7062, 0.6673], ["O", 0.325, 0.1484, 0.966], ["Ti", 0.901, 0.8277, 0.6934], ["O", 0.6597, 0.8456, 0.7673], ["Ti", 0.0731, 0.8091, 0.8956], ["O", 0.4284, 0.3859, 0.6558], ["O", 0.4914, 0.0089, 0.6058], ["Ti", 0.0256, 0.601, 0.8095], ["Ta", 0.2639, 0.1104, 0.7317], ["O", 0.15, 0.1983, 0.7507], ["O", 0.432, 0.1021, 0.9117], ["Ti", 0.0047, 0.176, 0.9489], ["O", 0.9723, 0.7305, 0.6687], ["O", 0.3276, 0.4956, 0.8607], ["Ti", 0.0881, 0.1273, 0.6743], ["Ti", 0.4996, 0.6612, 0.7672], ["O", 0.7472, 0.3939, 0.7425], ["Ti", 0.8557, 0.8642, 0.6226], ["O", 0.5239, 0.6218, 0.914], ["Ti", 0.3935, 0.9702, 0.8829], ["O", 0.6844, 0.8431, 0.6066], ["O", 0.1958, 0.7165, 0.7016], ["O", 0.2601, 0.9797, 0.8119], ["O", 0.5803, 0.365, 0.7019], ["O", 0.1522, 0.6962, 0.7827], ["O", 0.0981, 0.5329, 0.655], ["O", 0.1858, 0.8811, 0.6047], ["O", 0.0047, 0.6403, 0.9194], ["O", 0.1559, 0.3281, 0.9663], ["O", 0.4844, 0.007, 0.9654], ["Ta", 0.1818, 0.6624, 0.9391], ["O", 0.6908, 0.157, 0.7042], ["O", 0.2407, 0.5792, 0.9124], ["O", 0.9878, 0.7388, 0.824], ["O", 0.883, 0.4323, 0.7942], ["O", 0.8196, 0.1648, 0.6043], ["O", 0.3308, 0.1775, 0.6037], ["O", 0.548, 0.0588, 0.8612], ["O", 0.4543, 0.9177, 0.7795], ["O", 0.0255, 0.0094, 0.8023], ["O", 0.1852, 0.8342, 0.9658], ["O", 0.2456, 0.1011, 0.6532], ["O", 0.2097, 0.8974, 0.8669], ["O", 0.0682, 0.046, 0.8583], ["Ti", 0.3112, 0.3235, 0.6262], ["Ti", 0.4499, 0.81, 0.6377], ["O", 0.6482, 0.951, 0.8201], ["O", 0.7992, 0.0197, 0.8716], ["O", 0.5658, 0.5459, 0.753], ["O", 0.1563, 0.3156, 0.8086], ["O", 0.4575, 0.4698, 0.6045], ["Ti", 0.3444, 0.6808, 0.7053], ["Ta", 0.9505, 0.0047, 0.8892], ["Ta", 0.8166, 0.474, 0.9362], ["O", 0.6625, 0.8142, 0.9667], ["O", 0.6228, 0.9825, 0.6515], ["O", 0.9945, 0.0059, 0.6027], ["O", 0.3981, 0.0949, 0.7051], ["O", 0.0115, 0.3625, 0.7447], ["O", 0.6035, 0.7294, 0.865], ["Ti", 0.2607, 0.4921, 0.8252], ["O", 0.9995, 0.4807, 0.6048], ["O", 0.1356, 0.558, 0.8321], ["O", 0.8104, 0.3442, 0.914], ["O", 0.8668, 0.1539, 0.7832], ["Ti", 0.4339, 0.2429, 0.6759], ["Ti", 0.0229, 0.3766, 0.6332], ["Ti", 0.6827, 0.1803, 0.6296], ["O", 0.302, 0.8557, 0.6495], ["O", 0.9037, 0.7724, 0.8766], ["O", 0.3602, 0.6935, 0.6062], ["O", 0.0041, 0.5197, 0.9645]]}, "structure_after_r2scan": {"lattice_angstrom": [[9.228, 5.328, 0.0], [-9.228, 5.328, 0.0], [0.0, 0.0, 48.012]], "sites_fractional": [["Si", 0.9997, 0.4972, 0.5716], ["Si", 0.1679, 0.8386, 0.5711], ["Si", 0.9998, 0.0018, 0.5686], ["Si", 0.1651, 0.3379, 0.5693], ["Si", 0.3374, 0.6699, 0.5721], ["Si", 0.3335, 0.1684, 0.5697], ["Si", 0.4938, 0.4959, 0.5711], ["Si", 0.6665, 0.8333, 0.5712], ["Si", 0.4987, 0.0001, 0.5708], ["Si", 0.6669, 0.3292, 0.5721], ["Si", 0.8339, 0.6693, 0.5714], ["Si", 0.8316, 0.1657, 0.5704], ["C", 0.1675, 0.6685, 0.5596], ["C", 0.3342, 0.0022, 0.5574], ["C", 0.1673, 0.1697, 0.5574], ["C", 0.333, 0.5031, 0.5573], ["C", 0.5016, 0.8352, 0.5581], ["C", 0.5018, 0.3336, 0.5581], ["C", 0.6639, 0.6645, 0.5588], ["C", 0.8317, 0.9994, 0.5572], ["C", 0.6654, 0.1649, 0.5574], ["C", 0.8331, 0.5008, 0.5595], ["C", 0.0002, 0.8339, 0.5573], ["C", 0.9975, 0.3322, 0.5569], ["Si", 0.1669, 0.6668, 0.5192], ["Si", 0.3338, 0.0005, 0.5182], ["Si", 0.1668, 0.1672, 0.518], ["Si", 0.3334, 0.5011, 0.5183], ["Si", 0.5006, 0.8337, 0.5186], ["Si", 0.5008, 0.3333, 0.5186], ["Si", 0.6658, 0.6659, 0.5189], ["Si", 0.8323, 0.9998, 0.5182], ["Si", 0.6662, 0.1661, 0.5184], ["Si", 0.8331, 0.5001, 0.5191], ["Si", 0.0, 0.8329, 0.5182], ["Si", 0.9993, 0.333, 0.5181], ["C", 0.1667, 0.5, 0.5053], ["C", 0.3333, 0.8333, 0.5053], ["C", 0.1667, 1.0, 0.5053], ["C", 0.3333, 0.3333, 0.5053], ["C", 0.5, 0.6667, 0.5053], ["C", 0.5, 0.1667, 0.5053], ["C", 0.6667, 0.5, 0.5053], ["C", 0.8333, 0.8333, 0.5053], ["C", 0.6667, 1.0, 0.5053], ["C", 0.8333, 0.3333, 0.5053], ["C", 0.0, 0.6667, 0.5053], ["C", 0.0, 0.1667, 0.5053], ["Si", 0.1667, 0.5, 0.4659], ["Si", 0.3333, 0.8333, 0.4659], ["Si", 0.1667, 1.0, 0.4659], ["Si", 0.3333, 0.3333, 0.4659], ["Si", 0.5, 0.6667, 0.4659], ["Si", 0.5, 0.1667, 0.4659], ["Si", 0.6667, 0.5, 0.4659], ["Si", 0.8333, 0.8333, 0.4659], ["Si", 0.6667, 1.0, 0.4659], ["Si", 0.8333, 0.3333, 0.4659], ["Si", 0.0, 0.6667, 0.4659], ["Si", 0.0, 0.1667, 0.4659], ["C", 0.1667, 0.6667, 0.4528], ["C", 0.3333, 0.0, 0.4528], ["C", 0.1667, 0.1667, 0.4528], ["C", 0.3333, 0.5, 0.4528], ["C", 0.5, 0.8333, 0.4528], ["C", 0.5, 0.3333, 0.4528], ["C", 0.6667, 0.6667, 0.4528], ["C", 0.8333, 0.0, 0.4528], ["C", 0.6667, 0.1667, 0.4528], ["C", 0.8333, 0.5, 0.4528], ["C", 0.0, 0.8333, 0.4528], ["C", 0.0, 0.3333, 0.4528], ["Si", 0.1667, 0.6667, 0.4134], ["Si", 0.3333, 0.0, 0.4134], ["Si", 0.1667, 0.1667, 0.4134], ["Si", 0.3333, 0.5, 0.4134], ["Si", 0.5, 0.8333, 0.4134], ["Si", 0.5, 0.3333, 0.4134], ["Si", 0.6667, 0.6667, 0.4134], ["Si", 0.8333, 0.0, 0.4134], ["Si", 0.6667, 0.1667, 0.4134], ["Si", 0.8333, 0.5, 0.4134], ["Si", 0.0, 0.8333, 0.4134], ["Si", 0.0, 0.3333, 0.4134], ["C", 1.0, 0.5, 0.4005], ["C", 0.1667, 0.8333, 0.4005], ["C", 0.0, 0.0, 0.4005], ["C", 0.1667, 0.3333, 0.4005], ["C", 0.3333, 0.6667, 0.4005], ["C", 0.3333, 0.1667, 0.4005], ["C", 0.5, 0.5, 0.4005], ["C", 0.6667, 0.8333, 0.4005], ["C", 0.5, 1.0, 0.4005], ["C", 0.6667, 0.3333, 0.4005], ["C", 0.8333, 0.6667, 0.4005], ["C", 0.8333, 0.1667, 0.4005], ["Si", 1.0, 0.5, 0.361], ["Si", 0.1667, 0.8333, 0.361], ["Si", 0.0, 0.0, 0.361], ["Si", 0.1667, 0.3333, 0.361], ["Si", 0.3333, 0.6667, 0.361], ["Si", 0.3333, 0.1667, 0.361], ["Si", 0.5, 0.5, 0.361], ["Si", 0.6667, 0.8333, 0.361], ["Si", 0.5, 1.0, 0.361], ["Si", 0.6667, 0.3333, 0.361], ["Si", 0.8333, 0.6667, 0.361], ["Si", 0.8333, 0.1667, 0.361], ["C", 0.1667, 0.6667, 0.3479], ["C", 0.3333, 0.0, 0.3479], ["C", 0.1667, 0.1667, 0.3479], ["C", 0.3333, 0.5, 0.3479], ["C", 0.5, 0.8333, 0.3479], ["C", 0.5, 0.3333, 0.3479], ["C", 0.6667, 0.6667, 0.3479], ["C", 0.8333, 0.0, 0.3479], ["C", 0.6667, 0.1667, 0.3479], ["C", 0.8333, 0.5, 0.3479], ["C", 0.0, 0.8333, 0.3479], ["C", 0.0, 0.3333, 0.3479], ["H", 0.1667, 0.6667, 0.3256], ["H", 0.3333, 0.0, 0.3256], ["H", 0.1667, 0.1667, 0.3256], ["H", 0.3333, 0.5, 0.3256], ["H", 0.5, 0.8333, 0.3256], ["H", 0.5, 0.3333, 0.3256], ["H", 0.6667, 0.6667, 0.3256], ["H", 0.8333, 0.0, 0.3256], ["H", 0.6667, 0.1667, 0.3256], ["H", 0.8333, 0.5, 0.3256], ["H", 0.0, 0.8333, 0.3256], ["H", 0.0, 0.3333, 0.3256], ["Si", 0.0001, 0.5003, 0.0001], ["Si", 0.1691, 0.8318, 0.9997], ["Si", 0.9997, 0.0008, 0.0001], ["Si", 0.1662, 0.3323, 0.0002], ["Si", 0.3322, 0.6652, 0.0009], ["Si", 0.3316, 0.1623, 0.9995], ["Si", 0.5009, 0.4995, 0.0007], ["Si", 0.6661, 0.8298, 0.0003], ["Si", 0.4985, 0.9995, 0.9996], ["Si", 0.6686, 0.334, 0.9995], ["Si", 0.8305, 0.6647, 0.9997], ["Si", 0.8334, 0.1653, 1.0], ["C", 0.1657, 0.6651, 0.0135], ["C", 0.3328, 0.9982, 0.0135], ["C", 0.1674, 0.1663, 0.013], ["C", 0.3331, 0.4987, 0.0129], ["C", 0.5, 0.833, 0.0124], ["C", 0.4994, 0.3309, 0.0122], ["C", 0.6667, 0.6653, 0.0141], ["C", 0.8319, 0.9981, 0.0131], ["C", 0.6666, 0.1658, 0.0122], ["C", 0.8343, 0.5004, 0.013], ["C", 0.0004, 0.8326, 0.0115], ["C", 0.9996, 0.3336, 0.0129], ["Si", 0.1661, 0.6663, 0.0526], ["Si", 0.3331, 0.9996, 0.0525], ["Si", 0.167, 0.1666, 0.0523], ["Si", 0.3331, 0.4995, 0.0524], ["Si", 0.5, 0.8335, 0.0522], ["Si", 0.4998, 0.3326, 0.052], ["Si", 0.6669, 0.6665, 0.0528], ["Si", 0.8329, 0.9995, 0.0523], ["Si", 0.6666, 0.1664, 0.052], ["Si", 0.8336, 0.5002, 0.0523], ["Si", 0.0, 0.8332, 0.0519], ["Si", 0.9998, 0.3335, 0.0523], ["C", 0.1667, 0.5, 0.0654], ["C", 0.3333, 0.8333, 0.0654], ["C", 0.1667, 1.0, 0.0654], ["C", 0.3333, 0.3333, 0.0654], ["C", 0.5, 0.6667, 0.0654], ["C", 0.5, 0.1667, 0.0654], ["C", 0.6667, 0.5, 0.0654], ["C", 0.8333, 0.8333, 0.0654], ["C", 0.6667, 1.0, 0.0654], ["C", 0.8333, 0.3333, 0.0654], ["C", 0.0, 0.6667, 0.0654], ["C", 0.0, 0.1667, 0.0654], ["Si", 0.1667, 0.5, 0.1049], ["Si", 0.3333, 0.8333, 0.1049], ["Si", 0.1667, 1.0, 0.1049], ["Si", 0.3333, 0.3333, 0.1049], ["Si", 0.5, 0.6667, 0.1049], ["Si", 0.5, 0.1667, 0.1049], ["Si", 0.6667, 0.5, 0.1049], ["Si", 0.8333, 0.8333, 0.1049], ["Si", 0.6667, 1.0, 0.1049], ["Si", 0.8333, 0.3333, 0.1049], ["Si", 0.0, 0.6667, 0.1049], ["Si", 0.0, 0.1667, 0.1049], ["C", 0.1667, 0.6667, 0.118], ["C", 0.3333, 0.0, 0.118], ["C", 0.1667, 0.1667, 0.118], ["C", 0.3333, 0.5, 0.118], ["C", 0.5, 0.8333, 0.118], ["C", 0.5, 0.3333, 0.118], ["C", 0.6667, 0.6667, 0.118], ["C", 0.8333, 0.0, 0.118], ["C", 0.6667, 0.1667, 0.118], ["C", 0.8333, 0.5, 0.118], ["C", 0.0, 0.8333, 0.118], ["C", 0.0, 0.3333, 0.118], ["Si", 0.1667, 0.6667, 0.1573], ["Si", 0.3333, 0.0, 0.1573], ["Si", 0.1667, 0.1667, 0.1573], ["Si", 0.3333, 0.5, 0.1573], ["Si", 0.5, 0.8333, 0.1573], ["Si", 0.5, 0.3333, 0.1573], ["Si", 0.6667, 0.6667, 0.1573], ["Si", 0.8333, 0.0, 0.1573], ["Si", 0.6667, 0.1667, 0.1573], ["Si", 0.8333, 0.5, 0.1573], ["Si", 0.0, 0.8333, 0.1573], ["Si", 0.0, 0.3333, 0.1573], ["C", 1.0, 0.5, 0.1703], ["C", 0.1667, 0.8333, 0.1703], ["C", 0.0, 0.0, 0.1703], ["C", 0.1667, 0.3333, 0.1703], ["C", 0.3333, 0.6667, 0.1703], ["C", 0.3333, 0.1667, 0.1703], ["C", 0.5, 0.5, 0.1703], ["C", 0.6667, 0.8333, 0.1703], ["C", 0.5, 1.0, 0.1703], ["C", 0.6667, 0.3333, 0.1703], ["C", 0.8333, 0.6667, 0.1703], ["C", 0.8333, 0.1667, 0.1703], ["Si", 1.0, 0.5, 0.2098], ["Si", 0.1667, 0.8333, 0.2098], ["Si", 0.0, 0.0, 0.2098], ["Si", 0.1667, 0.3333, 0.2098], ["Si", 0.3333, 0.6667, 0.2098], ["Si", 0.3333, 0.1667, 0.2098], ["Si", 0.5, 0.5, 0.2098], ["Si", 0.6667, 0.8333, 0.2098], ["Si", 0.5, 1.0, 0.2098], ["Si", 0.6667, 0.3333, 0.2098], ["Si", 0.8333, 0.6667, 0.2098], ["Si", 0.8333, 0.1667, 0.2098], ["C", 0.1667, 0.6667, 0.2229], ["C", 0.3333, 0.0, 0.2229], ["C", 0.1667, 0.1667, 0.2229], ["C", 0.3333, 0.5, 0.2229], ["C", 0.5, 0.8333, 0.2229], ["C", 0.5, 0.3333, 0.2229], ["C", 0.6667, 0.6667, 0.2229], ["C", 0.8333, 0.0, 0.2229], ["C", 0.6667, 0.1667, 0.2229], ["C", 0.8333, 0.5, 0.2229], ["C", 0.0, 0.8333, 0.2229], ["C", 0.0, 0.3333, 0.2229], ["H", 0.1667, 0.6667, 0.2452], ["H", 0.3333, 0.0, 0.2452], ["H", 0.1667, 0.1667, 0.2452], ["H", 0.3333, 0.5, 0.2452], ["H", 0.5, 0.8333, 0.2452], ["H", 0.5, 0.3333, 0.2452], ["H", 0.6667, 0.6667, 0.2452], ["H", 0.8333, 0.0, 0.2452], ["H", 0.6667, 0.1667, 0.2452], ["H", 0.8333, 0.5, 0.2452], ["H", 0.0, 0.8333, 0.2452], ["H", 0.0, 0.3333, 0.2452], ["O", 0.1659, 0.347, 0.6035], ["O", 0.4304, 0.1567, 0.7518], ["O", 0.1834, 0.8899, 0.7508], ["Ti", 0.1338, 0.289, 0.721], ["O", 0.3625, 0.5899, 0.7446], ["Ti", 0.3994, 0.6044, 0.8882], ["O", 0.8126, 0.6539, 0.9654], ["O", 0.0138, 0.155, 0.9104], ["Ti", 0.6515, 0.6587, 0.9465], ["O", 0.4587, 0.7188, 0.6683], ["O", 0.2713, 0.8267, 0.9178], ["O", 0.6861, 0.3456, 0.9658], ["Ti", 0.0942, 0.8968, 0.8303], ["O", 0.7145, 0.5403, 0.9164], ["Ti", 0.3211, 0.0031, 0.6293], ["O", 0.7483, 0.8404, 0.6949], ["Ti", 0.6168, 0.8999, 0.8558], ["O", 0.7886, 0.8296, 0.9128], ["Ti", 0.3486, 0.0091, 0.9445], ["O", 0.505, 0.149, 0.6493], ["Ti", 0.6285, 0.9104, 0.689], ["O", 0.8164, 0.6353, 0.7156], ["O", 0.4314, 0.788, 0.8793], ["O", 0.6674, 0.3044, 0.6056], ["O", 0.6657, 0.1049, 0.7571], ["O", 0.3171, 0.6596, 0.9668], ["O", 0.0598, 0.9402, 0.7058], ["Ti", 0.6825, 0.4682, 0.7294], ["O", 0.2443, 0.4467, 0.7007], ["O", 0.8492, 0.1671, 0.9658], ["O", 0.0846, 0.9387, 0.9129], ["O", 0.8421, 0.2847, 0.6502], ["O", 0.9967, 0.163, 0.6979], ["O", 0.4995, 0.8282, 0.7166], ["Ti", 0.6443, 0.9471, 0.7815], ["Ti", 0.5857, 0.1582, 0.726], ["Ti", 0.7142, 0.6759, 0.8897], ["O", 0.9315, 0.9236, 0.6568], ["O", 0.5127, 0.5125, 0.9667], ["O", 0.842, 0.6976, 0.6056], ["Ti", 0.271, 0.8536, 0.7802], ["O", 0.0002, 0.0192, 0.966], ["Ti", 0.0456, 0.126, 0.786], ["O", 0.1249, 0.2443, 0.6481], ["O", 0.4085, 0.5503, 0.8029], ["O", 0.2559, 0.203, 0.7011], ["Ti", 0.8544, 0.2742, 0.7643], ["Ti", 0.1381, 0.6864, 0.6671], ["O", 0.3253, 0.1407, 0.9655], ["Ti", 0.9005, 0.7947, 0.692], ["O", 0.6483, 0.7939, 0.7678], ["Ti", 0.0744, 0.7915, 0.8955], ["O", 0.4187, 0.3578, 0.6565], ["O", 0.4903, 0.9975, 0.6055], ["Ti", 0.0285, 0.5634, 0.8092], ["Ta", 0.2588, 0.0667, 0.7321], ["O", 0.1543, 0.1603, 0.7516], ["O", 0.4306, 0.0848, 0.9109], ["Ti", 0.0023, 0.1698, 0.9484], ["O", 0.9839, 0.7075, 0.6683], ["O", 0.3254, 0.4612, 0.8624], ["Ti", 0.0873, 0.102, 0.6733], ["Ti", 0.4961, 0.6064, 0.7683], ["O", 0.7523, 0.3489, 0.7408], ["Ti", 0.8505, 0.8549, 0.6222], ["O", 0.5273, 0.6104, 0.9142], ["Ti", 0.3969, 0.95, 0.8833], ["O", 0.6777, 0.8357, 0.6063], ["O", 0.2034, 0.6889, 0.7018], ["O", 0.2586, 0.9456, 0.8114], ["O", 0.5759, 0.3271, 0.7027], ["O", 0.1519, 0.6588, 0.782], ["O", 0.117, 0.5167, 0.6537], ["O", 0.1827, 0.8714, 0.6047], ["O", 0.0075, 0.6268, 0.9193], ["O", 0.1532, 0.3222, 0.9659], ["O", 0.4866, 0.001, 0.9653], ["Ta", 0.1847, 0.6508, 0.9394], ["O", 0.668, 0.0973, 0.7014], ["O", 0.2405, 0.5624, 0.913], ["O", 0.9918, 0.7002, 0.8248], ["O", 0.8865, 0.394, 0.7935], ["O", 0.8273, 0.1659, 0.6046], ["O", 0.3276, 0.1714, 0.6047], ["O", 0.552, 0.0337, 0.8614], ["O", 0.448, 0.8794, 0.7776], ["O", 0.0209, 0.9661, 0.8022], ["O", 0.1866, 0.8282, 0.9654], ["O", 0.2389, 0.0631, 0.6555], ["O", 0.2128, 0.8745, 0.8666], ["O", 0.0726, 0.0213, 0.8577], ["Ti", 0.3158, 0.3219, 0.6254], ["Ti", 0.465, 0.8084, 0.6358], ["O", 0.6346, 0.9128, 0.8192], ["O", 0.8005, 0.9914, 0.8692], ["O", 0.5718, 0.4979, 0.7539], ["O", 0.1531, 0.2704, 0.8098], ["O", 0.4609, 0.468, 0.6047], ["Ti", 0.3458, 0.6464, 0.7077], ["Ta", 0.9551, 0.9896, 0.8886], ["Ta", 0.8183, 0.4626, 0.9367], ["O", 0.6638, 0.8109, 0.9663], ["O", 0.6275, 0.9759, 0.6493], ["O", 0.9889, 0.998, 0.6028], ["O", 0.3899, 0.0576, 0.7038], ["O", 0.0206, 0.3259, 0.746], ["O", 0.5993, 0.7014, 0.8647], ["Ti", 0.2603, 0.4477, 0.8265], ["O", 0.9985, 0.4749, 0.605], ["O", 0.142, 0.5226, 0.8311], ["O", 0.8144, 0.331, 0.9153], ["O", 0.8645, 0.1089, 0.7829], ["Ti", 0.4265, 0.2138, 0.6768], ["Ti", 0.0194, 0.3612, 0.6316], ["Ti", 0.6844, 0.1744, 0.63], ["O", 0.3102, 0.8397, 0.6487], ["O", 0.9061, 0.7539, 0.8758], ["O", 0.3621, 0.6848, 0.606], ["O", 0.0043, 0.5128, 0.9648]]}, "definitions": "The barrier for holes is the channel's valence edge less the insulator's, and that for electrons is the insulator's conduction edge less the channel's. By our own rule, the glass's valence edge passes over one filled level for every 20 anions, which in oxides usually puts it 0.2 to 0.7 eV under the highest, and with nitrogen can put it further. Its conduction edge passes over up to as many empty levels that are spread over fewer than ten atoms.", "run_times": ["r²SCAN and HSE06 on the channel's crystal (8 atoms): 8 s on 16 vCPUs (Intel Xeon).", "melt, quench and vibrations of the glass with PET-MAD, 6 runs (107 atoms): 2,342 to 2,543 s each on 4 vCPUs (AMD EPYC).", "r²SCAN relaxation of the glass in the DFT code, 6 runs (107 atoms): 296 to 766 s each on 16 vCPUs (AMD EPYC).", "levels of the glass in the DFT code, once with HSE06 and twice with dielectric-dependent PBE0, 6 runs (107 atoms): 340 to 568 s each on 16 vCPUs (AMD EPYC, Intel Xeon).", "melt and quench of the insulator on the channel with PET-MAD, 10 runs (287 atoms): 739 to 6,506 s each on 16 vCPUs (AMD EPYC, Intel Xeon).", "r²SCAN relaxation of the stack in the DFT code, 10 runs (383 atoms): 251 to 611 s each on 16 vCPUs (Intel Xeon)."]}